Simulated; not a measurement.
{"series": "PtF6* + Si* → PtF5* + SiF*, on the clean faces of conductors", "what_changes": "the face", "about": "These values are gathered from the members' own records, and the series may have further members that aren't given here. A pair of members is compared in the methods that have both. The methods disagree on it if two put it in opposite orders, each by more than any stated margin, and it's otherwise too close to tell if one is within that margin. Signs are counted likewise. A percentage is null where the mean size is within the margin. Agreement between methods doesn't show that they're right.", "quantities": [{"quantity": "the reaction's energy, in eV", "methods_and_checks": ["Plane-wave PAW DFT. rev-vdW-DF2 made the structures and vibrations, from starts that learned potentials proposed, and r²SCAN+rVV10, optB88-vdW and RPBE are single points on those structures. optB88-vdW is close kin to rev-vdW-DF2, so their agreement shows little, and RPBE has no dispersion, so it binds large fragments too weakly. A star marks what is adsorbed. Each fragment is alone in its cell on a clean face, where a film that grows is crowded and rough. Energies are electronic, with no zero-point energy unless they say so. Against 9 binding energies of H, O and small molecules on Ru, Rh and Ir, derived from measurements, the mean absolute error was 0.33 eV (29% of the mean size) in rev-vdW-DF2, 0.49 (43%) in r²SCAN+rVV10, 0.33 (29%) in optB88-vdW and 0.29 (25%) in RPBE. In rev-vdW-DF2, all of them were too strong. RPBE's error is mostly that of NH₃ and two alkanes, which it binds too weakly or not at all. In rev-vdW-DF2, 7 differences between them of over 0.2 eV (0.61 on average) were 25% off, and 100% had the right sign. So rev-vdW-DF2 missed our pass mark (0.2 eV and 25%, with differences under 50% off and 85% right in sign). Trends between faces are barely tested. No measured case had a halogen, a precursor or a large ligand, or was on Mo or a compound. In all 26 whole reactions that were checked against tabulated enthalpies (of metal halides, carbonyls and RuO₄), all four methods put the way from the gaseous precursor to the film too far uphill, by a mean 1.6 to 1.9 eV a molecule (47% to 57% of the mean size). Their spread doesn't show this error, and how it's shared among the steps is unknown."], "members": [{"member": "Pt(111)", "note": "PtF6* is taken as it lands from the gas, with no full bond from its Pt to the slab. A form with one may be much lower, and may be the one in which it lands on another face.", "rev-vdW-DF2": -2.73, "r²SCAN+rVV10": -2.93, "optB88-vdW": -2.7, "RPBE": -2.55}, {"member": "PtSi(011)", "note": "PtF6* is taken as it lands from the gas, with no full bond from its Pt to the slab. A form with one may be much lower, and may be the one in which it lands on another face.", "rev-vdW-DF2": -2.22, "r²SCAN+rVV10": -2.13, "optB88-vdW": -2.23, "RPBE": -1.92}], "agreement": {"margin": 0.05, "all methods but RPBE": {"on_each_member's_sign": {"agree": 2, "disagree": 0}, "on_each_pair's_order": {"agree": 1, "disagree": 0}}, "all methods": {"on_each_member's_sign": {"agree": 2, "disagree": 0}, "on_each_pair's_order": {"agree": 1, "disagree": 0}}, "r²SCAN+rVV10 against rev-vdW-DF2": {"on_each_member's_sign": {"agree": 2, "disagree": 0}, "on_each_pair's_order": {"agree": 1, "disagree": 0}, "mean_difference": -0.055, "mean_absolute_difference_as_percent_of_the_mean_size": 5.9, "mean_absolute_difference_in_changes_between_members_as_percent_of_their_mean_size": 56.9}, "optB88-vdW against rev-vdW-DF2": {"on_each_member's_sign": {"agree": 2, "disagree": 0}, "on_each_pair's_order": {"agree": 1, "disagree": 0}, "mean_difference": 0.01, "mean_absolute_difference_as_percent_of_the_mean_size": 0.8, "mean_absolute_difference_in_changes_between_members_as_percent_of_their_mean_size": 7.8}, "RPBE against rev-vdW-DF2": {"on_each_member's_sign": {"agree": 2, "disagree": 0}, "on_each_pair's_order": {"agree": 1, "disagree": 0}, "mean_difference": 0.24, "mean_absolute_difference_as_percent_of_the_mean_size": 9.7, "mean_absolute_difference_in_changes_between_members_as_percent_of_their_mean_size": 23.5}}}, {"quantity": "the barrier, as the rise from the reactants to the highest of them, the top and the products, in eV", "methods_and_checks": ["Plane-wave PAW DFT. rev-vdW-DF2 made the structures and vibrations, from starts that learned potentials proposed, and r²SCAN+rVV10, optB88-vdW and RPBE are single points on those structures. optB88-vdW is close kin to rev-vdW-DF2, so their agreement shows little, and RPBE has no dispersion, so it binds large fragments too weakly. A star marks what is adsorbed. Each fragment is alone in its cell on a clean face, where a film that grows is crowded and rough. Energies are electronic, with no zero-point energy unless they say so. Against 15 barriers of small molecules on Ru, Rh, Ir and NiAl, derived from measurements (three are those of functionals that match molecular beams, one of them RPBE), the mean absolute error was 0.41 eV (46% of the mean size) in rev-vdW-DF2, 0.50 (55%) in r²SCAN+rVV10, 0.35 (39%) in optB88-vdW and 0.16 (18%) in RPBE. On average rev-vdW-DF2 put the 7 from the gas 0.56 eV (77%) too low, the 5 splittings on the surface 0.29 eV (31%) too low and the 3 recombinations 0.28 eV (22%) too high. In rev-vdW-DF2, 29 differences between them of over 0.2 eV (0.87 on average) were 58% off, and 86% had the right sign. So rev-vdW-DF2 missed our pass mark (0.2 eV and 25%, with differences under 50% off and 85% right in sign). RPBE met it. Trends between faces are barely tested. No measured case had a halogen, a precursor or a large ligand, or was on Mo or a silicide. In all 26 whole reactions that were checked against tabulated enthalpies (of metal halides, carbonyls and RuO₄), all four methods put the way from the gaseous precursor to the film too far uphill, by a mean 1.6 to 1.9 eV a molecule (47% to 57% of the mean size). Their spread doesn't show this error, and how it's shared among the steps is unknown."], "members": [{"member": "Pt(111)", "note": "PtF6* is taken as it lands from the gas, with no full bond from its Pt to the slab. A form with one may be much lower, and may be the one in which it lands on another face. The minimum just before the top, with the reactants side by side, lies 0.15 eV below them apart, so the barrier from there is that much higher.", "rev-vdW-DF2": 0.0, "r²SCAN+rVV10": 0.02, "optB88-vdW": 0.0, "RPBE": 0.04}, {"member": "PtSi(011)", "note": "The reactants are still whole on both sides of this saddle, so it only changes how they're bound. PtF6* is taken as it lands from the gas, with no full bond from its Pt to the slab. A form with one may be much lower, and may be the one in which it lands on another face. The top moves an atom of the slab by 0.89 Å, so it doesn't simply lie on the face as that was cut.", "r²SCAN+rVV10": 0.9, "optB88-vdW": 0.66, "RPBE": 0.72}]}]}